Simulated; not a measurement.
{"formula": "Zr2Co", "space_group": "I4/mcm", "property": "electron–phonon coupling and superconductivity", "method": {"name": "An attempt at harmonic phonons and their coupling to the electrons by linear response in r²SCAN, without spin–orbit coupling, and then at the isotropic Eliashberg equations, with an assumed μ* of 0.13, the conventional value (arXiv:cond-mat/9604124), which we take at the phonons' root mean square energy", "program": "dft", "known_error": "In our tests on 39 superconductors it gave 0.3 to 5.5 times the measured transition temperature, and typically 1.3 times, on 20 its λ was typically 1.5 times the value inferred from experiment, and a few metals that hardly superconduct, or don't, got transitions of up to 12 K."}, "notes": ["Spin fluctuations are left out, and if they are strong here they would lower the transition, or remove it.", "The remaining notes are on the crystal's structure and ground state.", "r²SCAN puts the magnetic metals Cr, Fe and Co too low in energy beside many of their compounds, so one that has been made can seem unstable, most of all where that element is among its competing phases.", "r²SCAN can give a metal moments that are too large, or that the real one lacks, and can choose the wrong order."], "caution": "Some of these results are doubtful; see the notes after them.", "structure": {"cell": {"a": 6.317, "c": 5.598}, "sites": [["Zr", "8h", 0.1752, 0.6752, 0], ["Co", "4a", 0, 0, 0.25]], "relaxed_in": "r²SCAN", "starting_structure": "a measured one from the Crystallography Open Database"}, "values": {"electron_phonon_coupling_lambda": null, "superconducting_temperature_K": null}, "measured": ["The measured electron–phonon coupling is 0.7, by McMillan's formula from the critical temperature, from the heat capacity, on an arc-melted polycrystal (Watanabe et al., arXiv:2606.28726, 2026).", "The measured superconducting critical temperature is 5.7 K, by magnetic susceptibility, on a polycrystal (Watanabe et al., arXiv:2310.14254, 2023).", "The measured Sommerfeld coefficient is 28 mJ/K² per mole of formula units, at a low temperature, by calorimetry (Fisk et al., Solid State Communications, 1974).", "The coupling isn't measured directly. It is fitted to a tunnelling spectrum, or worked out from the critical temperature with an assumed Coulomb repulsion.", "A measured coefficient includes the enhancement of the electrons' mass by phonons and by spin fluctuations."], "ground_state": {"method": "r²SCAN", "program": "dft", "energy_above_hull_meV_per_atom": 46, "magnetic_order": "antiferromagnetic"}, "notes_on_the_results": {"notes": ["No value is given. The ground state has moments, which a run in PBEsol didn't keep, and this calculation is of the crystal without them.", "The run's numbers follow all the same. They may be far off.", "The DFT code relaxed the crystal again in r²SCAN, where its volume is 1.3% smaller. Linear response gave its harmonic phonons and their coupling to the electrons, on a mesh that stands for a supercell 16 Å wide. The electrons' smearing of 0.4 eV, with which the phonons were calculated, can hide a weak charge-density wave. For the sums over the Fermi surface, the phonons and their coupling were interpolated onto a much denser mesh.", "Coupling: λ = 1.23, with 1.02 states per eV per atom at r²SCAN's Fermi level. The phonons that couple have a logarithmic mean of 12.4 meV and a root mean square of 14.4 meV, so λ⟨ω²⟩ = 257 meV². That product goes inversely as the mass of the atoms that move, so it weighs light atoms most, and compares the strength of scattering only between crystals of like masses. The highest phonon is 27.0 meV.", "Phonons under 12.8 meV give half of λ. By wavevector, the 39% of the zone that couples most strongly gives half. The three lowest of the 18 branches give 40%. By the atoms that move, Zr gives 0.80 and Co gives 0.43.", "Transition: the isotropic Eliashberg equations give 12.2 K with an assumed repulsion of μ* = 0.13 at the phonons' root mean square energy, 14.1 K with 0.10 and 10.4 K with 0.16. McMillan's formula gives 11.9 K, and Allen and Dynes's 12.8 K.", "The anisotropic equations, which let the gap vary over the Fermi surface as it can in a clean crystal, and follow the density of states away from the Fermi level, give 12.8 K. At a quarter of that temperature, the middle 90% of the states at the Fermi level have gaps of 1.30 to 2.73 meV, a spread of 67% of their mean.", "The coupling makes the electrons 1 + λ = 2.23 times as heavy, and with that their heat capacity over the temperature is γ = 16.09 mJ/(mol K²) per formula unit. The bands alone give a plasma energy of E = 3.2 eV and a Fermi speed of v = 0.27 × 10⁶ m/s, in the mean over directions. Without defects, the London penetration depth is then ħc√(1 + λ)/E = 91 nm. Mitrović's fit gives a superconducting gap of Δ = 2.15 meV for the isotropic transition, and so a coherence length of ħv/(πΔ(1 + λ)) = 11.7 nm.", "With an eighth of the points on the mesh for the Fermi surface, λ comes out within 1%, and the transition within 0.1 K. The full mesh's density of states is within 3% of the converged one. There were 2 runs, in which the phonons' mesh, the k-points and the Fermi surface's mesh stood for supercells of the following widths. At 11, 33 and 89 Å, the softest phonons depended much on their interpolation, and λ was 1.24. The run at 16, 31 and 94 Å gave this result. At q = (0.5, 0, 0.5) in the reciprocal axes of the cell that is given, where a distortion would double the primitive cell, the phonons are merely interpolated, so an instability there could be missed.", "The remaining notes are on the crystal's structure and ground state.", "Learned potentials relaxed some other structures of this formula and put them higher, and DFT didn't calculate them, so one may still be lower.", "In its magnetic order, a distortion strains the crystal by up to 0.3%, which is averaged out in the structure that is given."]}, "run_times": {"this_property": ["r²SCAN single point, 2 runs (6 atoms): 3 s (72 k-points) and 18 s (768 k-points) on 4 vCPUs (Intel Xeon).", "r²SCAN relaxation (6 atoms, 7×7×7 k-mesh, 5 steps): 10 s on 4 vCPUs (Intel Xeon 6975P-C).", "r²SCAN DFPT electron–phonon coupling with its ground state, Boltzmann resistivity and Eliashberg equations, 2 runs (6 atoms): 5.2 min (6×6×6 k-mesh, 3×3×3 q-mesh, 18×18×18 fine k- and q-mesh) and 51 min (432 k-points, 16-point q-mesh, 8,192-point fine k- and q-mesh) on 60 vCPUs (Intel Xeon).", "Together these used 56 vCPU-hours."]}}